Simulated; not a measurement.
{"formula": "PbS", "space_group": "Fm-3m", "property": "point defect", "of": {"defect": "Fe on Pb's site"}, "method": {"name": "HSE06 supercell at one k-point, with the atoms relaxed from where r²SCAN+rVV10 left them after a search in PBEsol, and corrected for its size, with r²SCAN+rVV10's changes of energy in a larger supercell of 128 atoms", "program": "VASP 6.6.1, with our DFT code for the band gap and the permittivities, and pydefect 0.10.1 for the correction", "known_error": "Twelve levels of V to Ni in five semiconductors, none an oxide or halide, lay 0.2 eV too near the valence band on average and up to 0.75; those tests had no larger supercell and no relaxation in the hybrid."}, "notes": ["Charges from +4 to −4 were calculated, in a supercell of 54 atoms whose images lie 12.6 Å apart. There, at one mean-value k-point, away from Γ, VASP relaxed 47 defect structures with PBEsol, and then, with r²SCAN+rVV10, the best at each charge that the defect held. A relaxation stops, often at its first step in the second functional, once it is predicted to gain under 4 meV more in the first or 8 meV in the second, and that gain is counted. One that runs out of steps may have up to 50 meV left. The size correction (after Kumagai and Oba) uses a static permittivity of over 200.", "Where Fe has a partly filled d or f shell, its levels are less sure, since its starting structures and spins are r²SCAN's, and a hybrid too can misplace such a shell.", "An electron that might trap itself beside it wasn't sought. Places off the site weren't searched at a charge of 0, and so small an ion may lie lower at one. Only the nearest neighbours are listed, so longer bonds may be left out.", "The remaining notes are on the crystal's structure and ground state.", "The ground state's two gaps alone don't show whether spin–orbit coupling has inverted the bands.", "Without spin–orbit coupling, the gap in r²SCAN+rVV10 of a compound of Pb, Bi or Po can be far wider than the real one, as it is in PbTe and Bi₂Te₃.", "With spin–orbit coupling a gap in r²SCAN+rVV10 is usually too narrow, unless the bands are inverted, so it needn't be nearer the real one than the gap without."], "structure": {"cell": {"a": 5.941}, "sites": [["Pb", "4a", 0, 0, 0], ["S", "4b", 0.5, 0.5, 0.5]], "relaxed_in": "r²SCAN+rVV10", "starting_structure": "a measured one from the Crystallography Open Database"}, "values": {"host_band_gap_eV": 0.81, "stable_charges": [0], "transition_levels": []}, "ground_state": {"method": "r²SCAN+rVV10", "program": "our DFT code", "energy_above_hull_meV_per_atom": 0, "magnetic_order": "none"}, "notes_on_the_results": {"notes": ["VASP then relaxed the perfect cell and five of the defect's structures in HSE06, on the same lattice but without dispersion forces. The perfect cell's atoms hardly moved. The valence-band top is the perfect cell's highest level, moved by r²SCAN's step from its k-point to the true top, and the gap of 0.8 eV is HSE06's by our DFT code. These values leave out spin–orbit coupling, which narrows the ground state's gap by 0.48 eV.", "With r²SCAN+rVV10, VASP also relaxed the states that are stable or nearly so in a larger supercell, of 128 atoms whose images lie 16.8 Å apart, and corrected them likewise. That changed their energies by +0.26 eV at +1 and +0.35 eV at 0. HSE06 wasn't run in that cell, and its energies at those charges are given the same changes.", "The defect is neutral at every Fermi level, with no level found in the gap. No positive state was found to be stable in the gap (though the crossing (+1/0) lies only 0.02 eV inside the valence band). No negative state was found to be stable in the gap.", "Counting from the valence-band top, the study from r²SCAN+rVV10's energies, in the same gap, has (+1/0) at 0.41 eV.", "At a charge of 0, with four unpaired electrons and 96% of the atoms' spin on one Fe, it has 4 S at 2.43 to 2.47 Å, where Pb had 6 S at 2.97 Å, and lies 0.5 Å off the site.", "In HSE06 some of the charge is in a band at a charge of −4, so that state is left out.", "The defect's own relaxation in HSE06 gained 0.06 eV at +4, 0.02 eV at +1, 0.03 eV at 0 and 0.20 eV at −2."]}, "run_times": {"this_property": ["Our DFT code, r²SCAN single point, 2 runs (2 atoms): 3 s (6×6×6 k-mesh) and 3 s (9×9×9 k-mesh) on 4 vCPUs.", "Our DFT code, r²SCAN single point with band energies, 3 runs (2 atoms): from 2 s (432 k-points, bands at 12 k-points) to 4 s (7×7×7 k-mesh, bands at 4 k-points) on 4 vCPUs (AMD EPYC), summing to 10 s.", "Our DFT code, HSE06 single point with band energies (2 atoms, 7×7×7 k-mesh, bands at 1 k-point): 10 s on 16 vCPUs (AMD EPYC).", "Our DFT code, r²SCAN DFPT Γ-point phonons, permittivity and Born charges with their ground state (2 atoms, 9×9×9 k-mesh, 9×9×9 k-mesh for the density and further k-points of its own for the field's response): 24 s on 4 vCPUs (AMD EPYC).", "Our DFT code, r²SCAN DFPT Γ-point phonons with their ground state (2 atoms, 14×14×14 k-mesh): 8 s on 16 vCPUs (AMD EPYC).", "pydefect, finite-size charge corrections, 56 runs: 1 to 3 s each on 4 vCPUs, summing to 2.0 min.", "Its runs, timed or not, include those on the perfect crystal, and the semilocal search for the defect's structures."]}}